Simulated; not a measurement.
{"step": "N• + H₂ → N–H + H", "site": "a dangling bond on N, backed by three Ga", "place": "1.1 Å into the GaN from interface 2, the N face, (000-1), of GaN under Al₂SiO₅", "stack": "Al₂SiO₅ on GaN(0001)", "series": ["the step X• + H₂ → X–H + H (X is the site's own atom), at the dangling bonds in a stack of Al₂SiO₅ on GaN(0001)"], "model": "The clean cell has 275 atoms and is 11.5 × 11.5 Å in the plane. It repeats 13 Å of GaN and 11 Å of amorphous Al₂SiO₅, with no vacuum. The cell is a periodic stack of 13 Å of GaN(0001), at its own r²SCAN lattice in the plane, and 11 Å of amorphous Al₂SiO₅, of about 2.8 g/cm³. The channel's two faces have 14 Ga–O, 7 N–Al, 5 N–Si, 3 N–H and 1 Ga–H bonds. The film has just enough oxygen to close every shell. The learned potentials NEP89 and PET-MAD melted the film and cooled it over about 110 ps, with restraints that kept the faces' chosen bonds, the layers and a small dipole, and kept it from crystallising. It was chosen from several such quenches for a clean gap and a weak field in the channel, in r²SCAN. r²SCAN made and undid 12 defects in it, to let it settle, and relaxed its atoms and its period. A real interface has many local structures, and this is only one model.", "method": "Plane-wave PAW DFT in our DFT code, with waves that fade out about a cutoff of 510 eV and end at 561, the one k-point (¼, ¼, ¼) and 0.01 eV of Gaussian smearing. A model of springs sketched routes for this step, with its possible partners and the sides from which they meet. A learned potential followed those, and proposed 2 routes. The meta-GGA r²SCAN took a single point at each one's top, and relaxed the ends of each, with all atoms free in a fixed lattice. It ran a climbing-image nudged elastic band of five inner images on 1 of them. The screened hybrid HSE06 then relaxed that route's ends and band again. The values in the double range-separated hybrid HISS and the long-range corrected hybrid LC-ωPBE are single points on HSE06's structures. The values in r²SCAN+rVV10 and the GGA RPBE are single points on r²SCAN's structures. The periodic images of each stage's fitted dipole are removed by this study's own model of layered dielectrics. Every functional's start, top and end were solved with a search for lower electronic states. This is one step at one site of one model, and another mechanism can be lower. The energies have no vibrations, tunnelling or temperature.", "known_errors": "Against 10 measured activation energies of H₂'s reaction with dangling bonds and of the H's loss, with zero-point terms, HSE06 was 0.35 eV off on average (16% of their size). That missed our marks, but beat predicting no change between like cases. The others' mean misses were: HISS 0.36 eV (17%), r²SCAN 0.39 eV (18%). At the Si and Ge of a channel, its barriers counted from H₂ in the gas were on average 0.33 eV too low (21%), and its energies to free an H atom 0.48 eV too high (18%). Some of the measured barriers count from H₂ dissolved in the oxide, which could move that first error by 0.1 eV (6%) either way. Those are all in Si, SiGe, SiC or SiO₂, and no other material's, passivant's or step's energy was checked. In 162 cases drawn at random, a wider search from another seed found a top over 0.1 eV lower in r²SCAN for 11, by up to 1.05 eV (65% of its barrier). In 124 cases, VASP's r²SCAN barrier on the same structures differed by 0.01 eV on average (0.9%). A site alone was relaxed once from the clean stack's structure, with no search for lower forms. ", "notes": ["In HSE06 and r²SCAN the start reacted as it relaxed, so it was relaxed again with N15–H276 held apart, at about a learned potential's distance. It is no minimum, and energies that count from it depend on that distance.", "In HSE06 the H that is given off ends bonded to O213 and Al253, and not as a free atom.", "In HSE06 and r²SCAN the program warned that the band's barrier is doubtful.", "In HSE06 and r²SCAN no point of the path is higher than its start, which stands for the top.", "In r²SCAN the H that is given off ends bonded to Al253, and not as a free atom.", "The two paths differ in whether Al174–O211, O250–Al253, O213–H277 and Al231–O256 change, so some of the functionals' spread may come from that."], "conventions": "The reaction energy is the end's less the start's. Each is this route's own local minimum, with the reactants or the products side by side, and their lowest form can lie well under it. Atoms keep their numbers in the clean stack, but for added ones and the site's own H, which follow those, and z runs across the layers. Each near atom is given in one periodic image, so a bond may cross the cell's edge. An IAO charge is an atom's charge in our DFT code's intrinsic atomic orbitals.", "bonds_in_HSE06": {"broken": ["Al174–O211", "O219–Al222", "O250–Al253", "H276–H277"], "formed": ["N15–H276", "O213–H277", "Al231–O256", "Al253–H277"]}, "barrier_eV": {"HSE06": 0.0, "HISS": 0.0, "LC-ωPBE": 0.0, "r²SCAN": 0.0, "r²SCAN+rVV10": 0.0, "RPBE": 0.0}, "reverse_barrier_eV": {"HSE06": 0.97, "HISS": 0.96, "LC-ωPBE": 1.01, "r²SCAN": 0.73, "r²SCAN+rVV10": 0.73, "RPBE": 0.69}, "reaction_energy_eV": {"HSE06": -0.97, "HISS": -0.96, "LC-ωPBE": -1.01, "r²SCAN": -0.73, "r²SCAN+rVV10": -0.73, "RPBE": -0.69}, "eV over the neutral dangling bond alone and H₂ in the gas": {"start": {"HSE06": 0.75, "HISS": 0.68, "LC-ωPBE": 0.75, "r²SCAN": 0.68, "r²SCAN+rVV10": 0.56, "RPBE": 1.17}, "top": {"HSE06": 0.75, "HISS": 0.68, "LC-ωPBE": 0.75, "r²SCAN": 0.68, "r²SCAN+rVV10": 0.56, "RPBE": 1.17}, "end": {"HSE06": -0.22, "HISS": -0.28, "LC-ωPBE": -0.26, "r²SCAN": -0.05, "r²SCAN+rVV10": -0.17, "RPBE": 0.47}}, "eV over the neutral passivated site alone and a free H atom": {"start": {"HSE06": 1.07, "HISS": 1.03, "LC-ωPBE": 1.17, "r²SCAN": 0.8, "r²SCAN+rVV10": 0.73, "RPBE": 1.16}, "top": {"HSE06": 1.07, "HISS": 1.03, "LC-ωPBE": 1.17, "r²SCAN": 0.8, "r²SCAN+rVV10": 0.73, "RPBE": 1.16}, "end": {"HSE06": 0.1, "HISS": 0.07, "LC-ωPBE": 0.16, "r²SCAN": 0.07, "r²SCAN+rVV10": 0.0, "RPBE": 0.47}}, "reaction_energy_between_the_separated_parts_eV": {"HSE06": -0.32, "HISS": -0.35, "LC-ωPBE": -0.42, "r²SCAN": -0.12, "r²SCAN+rVV10": -0.17, "RPBE": 0.0}, "agreement_of_the_functionals": {"spread_of_the_barrier": "0.00 eV, where HSE06's barrier is 0.00 eV", "all_give_the_reaction_energy_one_sign": true}, "paths": {"HSE06": {"distance_along_it_angstrom": [0.0, 0.67, 1.25, 2.02, 2.77, 3.44, 4.09], "uncorrected_energy_eV": [0.0, -0.15, -0.64, -0.73, -0.82, -0.9, -0.96], "lengths_angstrom": {"N15–H276": [2.05, 1.3, 1.03, 1.02, 1.02, 1.02, 1.02], "Al174–O211": [2.1, 2.1, 2.12, 2.16, 2.25, 2.46, 2.69], "O213–H277": [2.56, 2.38, 2.21, 1.93, 1.52, 1.22, 1.13], "O219–Al222": [2.18, 2.18, 2.18, 2.22, 2.35, 2.48, 2.63], "Al231–O256": [2.54, 2.55, 2.54, 2.5, 2.39, 2.25, 2.13], "O250–Al253": [1.92, 1.91, 1.93, 1.98, 2.14, 2.62, 2.89], "Al253–H277": [2.82, 2.83, 2.46, 2.07, 1.93, 1.9, 1.93], "H276–H277": [0.75, 0.92, 1.58, 2.08, 2.32, 2.24, 2.22]}}, "r²SCAN": {"distance_along_it_angstrom": [0.0, 0.55, 1.0, 1.41, 2.11, 2.62, 3.05], "uncorrected_energy_eV": [0.0, -0.07, -0.52, -0.57, -0.65, -0.72, -0.73], "lengths_angstrom": {"N15–H276": [2.05, 1.48, 1.05, 1.03, 1.02, 1.02, 1.02], "O219–Al222": [2.15, 2.15, 2.15, 2.18, 2.2, 2.26, 2.47], "Al253–H277": [2.8, 2.81, 2.61, 2.41, 2.04, 1.94, 1.91], "H276–H277": [0.74, 0.82, 1.37, 1.63, 2.09, 2.28, 2.31]}}}, "hydrogen's_vibrations_in_r²SCAN": {"moving_atoms_with_all_others_held": ["H276", "H277"], "harmonic_modes_per_cm": {"start": [207, 409, 507, 589, 737, 4265], "top": [207, 409, 507, 589, 737, 4265], "end": [644, 713, 926, 979, 1207, 3331], "H₂ in the gas": [4437]}, "zero_point_energy_to_add_eV": {"barrier": {"H": 0.0, "D": 0.0}, "top_over_H₂_in_the_gas": {"H": 0.14, "D": 0.1}, "reverse_barrier": {"H": -0.067, "D": -0.048}, "reaction_energy": {"H": 0.067, "D": 0.048}}}, "electrons_in_HSE06": {"gap of GaN, eV": 3.21, "start": {"iao_charges": {"H276": 0.01, "H277": 0.04, "N15": -0.6}, "hirshfeld_spins": {"N15": 0.72}, "localised orbitals over the valence edge of GaN": [{"eV": 2.22, "spin": "down", "filling": 0.0, "largest_shares": {"N15": 0.62}}]}, "top": {"iao_charges": {"H276": 0.01, "H277": 0.04, "N15": -0.6}, "hirshfeld_spins": {"N15": 0.72}, "localised orbitals over the valence edge of GaN": [{"eV": 2.22, "spin": "down", "filling": 0.0, "largest_shares": {"N15": 0.62}}]}, "end": {"iao_charges": {"H276": 0.29, "H277": 0.19, "N15": -0.81}, "hirshfeld_spins": {"Al253": 0.32, "H277": 0.21, "O213": 0.17, "O188": 0.06}, "localised orbitals over the valence edge of GaN": [{"eV": 1.23, "spin": "up", "filling": 1.0, "largest_shares": {"H277": 0.37, "Al253": 0.18, "O213": 0.15, "O188": 0.07}}]}}, "ends_in_HSE06": {"start": [{"atom": "H276", "bonds_angstrom": {"H277": 0.746}}, {"atom": "H277", "bonds_angstrom": {"H276": 0.746}}, {"atom": "N15", "bonds_angstrom": {"Ga24": 1.924, "Ga30": 1.927, "Ga16": 1.928}, "bond_angles_degrees": [114.2, 118.1, 119.1]}], "end": [{"atom": "H276", "bonds_angstrom": {"N15": 1.017}}, {"atom": "H277", "bonds_angstrom": {"O213": 1.126, "Al253": 1.928}, "bond_angles_degrees": [164.3]}, {"atom": "N15", "bonds_angstrom": {"H276": 1.017, "Ga24": 1.948, "Ga30": 1.955, "Ga16": 1.956}, "bond_angles_degrees": [106.1, 106.3, 107.8, 110.1, 112.0, 114.0]}]}, "near_atoms_in_HSE06_angstrom": {"start": {"H277": [0.0, 0.0, 0.0], "H276": [-0.58, 0.35, 0.32], "O268": [1.33, -1.44, -0.07], "O252": [0.76, 0.22, -2.31], "N15": [-0.63, 0.32, 2.37], "O259": [2.29, 1.08, -0.19], "O188": [-0.22, 2.46, -0.66], "O213": [-2.55, -0.17, -0.18], "Si221": [2.54, -0.42, 0.32], "Si262": [0.4, -2.71, 0.36], "Al253": [-0.17, 1.65, -2.28], "Al194": [1.38, 2.45, 0.24], "O224": [-1.08, -2.66, -0.2], "Ga16": [1.19, 0.82, 2.79], "Al181": [-2.56, -1.87, 0.2], "Ga30": [-1.05, -1.52, 2.78], "Ga24": [-2.0, 1.65, 2.54], "N1": [1.52, 2.56, 2.1], "O200": [-2.03, -1.54, -2.71], "O171": [-1.56, 1.21, -3.28], "Si205": [-3.79, 0.81, -0.03], "Si179": [-2.34, -0.28, -3.68], "O233": [-3.87, 1.57, -1.53], "O250": [0.37, 2.87, -3.65], "N31": [1.16, 0.81, 4.71], "N45": [-1.04, -1.48, 4.7], "N39": [-1.96, 1.6, 4.54], "Ga60": [-0.63, 0.33, 5.26], "Al174": [-1.44, 2.85, -4.51], "Al231": [1.02, 5.69, 0.09], "O256": [0.38, 5.57, -2.37], "O211": [-0.83, 4.85, -4.67], "O219": [2.32, 4.99, -4.55], "Al222": [4.18, 3.88, -4.77]}, "top, those over 0.1 Å from the start": {}, "end, those over 0.1 Å from the start": {"H277": [-1.71, 0.03, -0.76], "H276": [-0.57, 0.22, 1.14], "O268": [1.17, -1.32, -0.01], "O252": [0.9, 0.14, -2.27], "N15": [-0.63, 0.3, 2.15], "O188": [-0.31, 2.35, -0.5], "O213": [-2.57, -0.28, -0.09], "Al253": [-0.44, 1.05, -1.8], "Al181": [-2.62, -2.03, 0.29], "O171": [-1.45, 1.02, -3.31], "Si179": [-2.35, -0.38, -3.73], "O233": [-3.72, 1.49, -1.52], "O250": [0.36, 3.02, -3.74], "Al174": [-1.28, 2.53, -4.41], "Al231": [0.96, 5.7, -0.05], "O256": [0.39, 5.58, -2.1], "O211": [-0.83, 5.18, -4.48], "O219": [2.2, 5.09, -4.43], "Al222": [4.46, 3.82, -4.86]}}, "run_times": ["r²SCAN relaxation in our DFT code (275 atoms): 123 s on 16 vCPUs (AMD EPYC).", "r²SCAN single point with a search for lower states in our DFT code, 4 runs (274 to 276 atoms): 134 to 254 s each on 16 vCPUs (AMD EPYC).", "sketches of the reaction's routes from a model of springs: 3 s on 2 vCPUs (Intel Xeon).", "searches for saddles and their ends with a learned potential, and not DFT (276 atoms): 40 s on one shared H100.", "r²SCAN single point in our DFT code, 2 runs (276 atoms): 114 to 182 s each on 16 vCPUs (AMD EPYC, Intel Xeon).", "r²SCAN relaxation of a reaction's end in our DFT code, 6 runs (274 to 276 atoms): 162 to 619 s each on 16 vCPUs (AMD EPYC, Intel Xeon).", "r²SCAN elastic band in our DFT code (276 atoms): 1,085 s on 32 vCPUs (AMD EPYC).", "HSE06 relaxation in our DFT code (275 atoms): 426 s on 16 vCPUs (AMD EPYC).", "HSE06 single point with a search for lower states in our DFT code (275 atoms): 43 s on one H200.", "HSE06 relaxation of a reaction's end in our DFT code, 4 runs (274 to 276 atoms): 697 to 2,282 s each on 32 vCPUs (AMD EPYC, AMD EPYC 9755, Intel Xeon).", "HSE06 elastic band in our DFT code (276 atoms): 15,437 s on 32 vCPUs (Intel Xeon).", "HSE06 single point with a search for lower states in our DFT code, 3 runs (274 to 276 atoms): 718 to 1,686 s each on 32 vCPUs (AMD EPYC, Intel Xeon).", "HISS single point with a search for lower states in our DFT code, 3 runs (274 to 276 atoms): 706 to 3,059 s each on 32 vCPUs (AMD EPYC, AMD EPYC 9755).", "HISS single point with a search for lower states in our DFT code (275 atoms): 75 s on one H100.", "RPBE single point with a search for lower states in our DFT code, 4 runs (274 to 276 atoms): 118 to 209 s each on 16 vCPUs (AMD EPYC, Intel Xeon).", "r²SCAN+rVV10 single point with a search for lower states in our DFT code, 4 runs (274 to 276 atoms): 192 to 354 s each on 16 vCPUs (AMD EPYC, Intel Xeon).", "LC-ωPBE single point with a search for lower states in our DFT code, 3 runs (274 to 276 atoms): 2,717 to 4,202 s each on 32 vCPUs (AMD EPYC, AMD EPYC 9755).", "LC-ωPBE single point with a search for lower states in our DFT code (275 atoms): 74 s on one H100.", "r²SCAN displacements of hydrogen in our DFT code, 2 runs (276 atoms): 756 to 765 s each on 16 vCPUs (AMD EPYC)."]}